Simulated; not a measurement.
{"formula": "BiSc2RuO8", "space_group": "Cmmm", "property": "Bader charges", "method": {"name": "r²SCAN, with Bader's analysis of the density", "program": "our DFT code", "known_error": "In our tests on over 100 crystals, our DFT code's and VASP's mean charges of an element differed by 0.01 e in the median, and by about 0.3 e at most, in perchlorates, where our DFT code's match a calculation with all the electrons."}, "notes": ["Sites are numbered by element in the order of the structure's list, and are given only where an element's atoms differ by 0.05 e or more.", "A Bader charge is not an oxidation state: in a salt it's usually smaller, and in an alloy it also counts how the atoms share the space.", "Our own script averages the atoms' charges, and gives any maximum of the density on a bond between two like atoms of a non-metal or metalloid to those atoms.", "The values leave out spin–orbit coupling.", "The remaining notes are on the crystal's structure and ground state.", "The magnetic orders were compared without spin–orbit coupling, which is strong on Ru, and can change which is lowest.", "r²SCAN can choose the wrong magnetic order, or give one to a crystal that really has none."], "caution": "The crystal's structure or ground state is in some doubt; see the notes after the results.", "structure": {"cell": {"a": 6.676, "b": 6.806, "c": 6.426}, "sites": [["Bi", "2a", 0, 0, 0], ["Sc", "4l", 0, 0.5, 0.2516], ["Ru", "2d", 0, 0, 0.5], ["O", "4g", 0.3123, 0, 0], ["O", "4h", 0.2811, 0, 0.5], ["O", "8n", 0, 0.1908, 0.2702]], "relaxed_in": "r²SCAN", "starting_structure": "a calculated one from the Alexandria database"}, "values": {"mean_charges_e": {"Bi": 2.52, "Sc": 2.14, "Ru": 2.16, "O": -1.12}, "charges_of_unlike_sites_e": {"O1": -1.24, "O2": -1.06, "O3": -1.09}, "mean_basin_volumes_Å3": {"Bi": 13.4, "Sc": 8.4, "Ru": 9.9, "O": 13.2}}, "ground_state": {"method": "r²SCAN", "program": "our DFT code", "energy_above_hull_meV_per_atom": 37, "magnetic_order": "antiferromagnetic"}, "notes_on_the_results": {"notes": ["The remaining notes are on the crystal's structure and ground state.", "Without a U, the gap in r²SCAN of a compound with moments on an open d shell can be several times too narrow."]}, "run_times": {"this_property": ["Our DFT code, r²SCAN single point with Bader charges (24 atoms, 384 k-points, spin-polarised): 65 s on 16 vCPUs (AMD EPYC)."]}}